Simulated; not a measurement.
{"formula": "AgNbO(SeO3)2", "space_group": "Cmcm", "property": "Seebeck coefficient against doping and temperature", "of": {"carriers": "electrons"}, "method": {"name": "Boltzmann equation at a constant relaxation time, on HSE06's bands with spin–orbit coupling, as our own script fitted them to its levels and r²SCAN's", "program": "The DFT code and BoltzTraP2 26.3.1", "known_error": "In our only tests with gaps over 1 eV in r²SCAN, on three oxides and TiCoSb, whose gaps reach 2.2 eV, it fell short of all 14 measured coefficients, typically by a third."}, "notes": ["BoltzTraP2 interpolated the bands from 251 k-points that symmetry leaves distinct, and misses further points near the edges by about 1 meV.", "Each mass is that of one parabolic band with as many electrons and the same conductivity or Seebeck coefficient.", "While one sign of carrier conducts, the coefficient depends on how the relaxation time changes with energy, and not on its length. The second set of values has scattering in proportion to the density of states, which in doped crystals missed measurements by more, nearly always falling short, and sometimes had the wrong sign.", "Doping only moves the Fermi level in the static crystal's bands, which is crude at 10²¹ per cm³. Phonon drag and polarons are left out, and whether the crystal can be so doped or so heated isn't calculated.", "The remaining notes are on the crystal's structure and ground state.", "r²SCAN+rVV10 puts Cu's and Ag's filled d levels too high, so such a compound's gap is typically 0.8 to 1.5 eV too narrow, and can close."], "caution": "Some of these results are doubtful; see the notes after them.", "structure": {"cell": {"a": 10.691, "b": 7.748, "c": 7.288}, "sites": [["Ag", "4a", 0, 0, 0], ["Nb", "4b", 0, 0.5, 0], ["Se", "8g", 0.2127, 0.2351, 0.25], ["O", "4c", 0, 0.5829, 0.25], ["O", "8g", 0.1462, 0.0406, 0.25], ["O", "16h", 0.1318, 0.3287, 0.0665]], "relaxed_in": "r²SCAN+rVV10", "starting_structure": "a measured one from the Crystallography Open Database"}, "values": {"net_doping_per_cm3": [1e+18, 1e+19, 1e+20, 1e+21], "seebeck_coefficient_microvolt_per_K": {"300 K": [-663, -464, -267, -87], "600 K": [-735, -536, -339, -150], "900 K": [-779, -580, -383, -190]}, "seebeck_coefficient_with_scattering_by_density_of_states_microvolt_per_K": {"300 K": [-630, -433, -240, -70], "600 K": [-711, -513, -316, -132], "900 K": [-761, -563, -365, -177]}, "seebeck_coefficient_by_axis_microvolt_per_K": {"a": {"300 K": [-617, -419, -221, -40], "600 K": [-689, -490, -293, -114], "900 K": [-743, -545, -348, -166]}, "b": {"300 K": [-627, -428, -230, -34], "600 K": [-682, -483, -285, -91], "900 K": [-728, -529, -332, -145]}, "c": {"300 K": [-668, -470, -273, -91], "600 K": [-739, -541, -343, -154], "900 K": [-782, -584, -386, -192]}}, "conductivity_over_relaxation_time_1e18_per_ohm_m_s": {"300 K": [0.018, 0.18, 1.7, 15], "600 K": [0.015, 0.15, 1.5, 13], "900 K": [0.014, 0.14, 1.3, 13]}, "conductivity_over_relaxation_time_by_axis_1e18_per_ohm_m_s": {"a": {"300 K": [0.0031, 0.031, 0.28, 1.4], "600 K": [0.0018, 0.018, 0.17, 1.2], "900 K": [0.0013, 0.013, 0.13, 1.1]}, "b": {"300 K": [0.0036, 0.036, 0.34, 1.9], "600 K": [0.0021, 0.021, 0.2, 1.4], "900 K": [0.0015, 0.015, 0.14, 1.1]}, "c": {"300 K": [0.047, 0.47, 4.6, 41], "600 K": [0.041, 0.41, 4.1, 38], "900 K": [0.038, 0.38, 3.8, 36]}}, "fermi_level_above_the_conduction_band_bottom_eV": {"300 K": [-0.14, -0.08, -0.02, 0.08], "600 K": [-0.33, -0.21, -0.09, 0.06], "900 K": [-0.54, -0.36, -0.18, 0.02]}, "conductivity_mass_in_electron_masses": {"300 K": [1.6, 1.6, 1.6, 1.9], "600 K": [1.9, 1.9, 1.9, 2.1], "900 K": [2.1, 2.1, 2.1, 2.2]}, "seebeck_mass_in_electron_masses": {"300 K": [3.7, 3.7, 3.6, 3.1], "600 K": [3.2, 3.2, 3.2, 3.1], "900 K": [3.0, 3.0, 3.0, 2.9]}, "highest_power_factor_over_relaxation_time_1e10_W_per_m_K2_s": {"300 K": 16, "600 K": 31, "900 K": 46}, "doping_at_that_power_factor_per_cm3": {"300 K": 3e+20, "600 K": 8e+20, "900 K": 1e+21}, "seebeck_coefficient_at_that_power_factor_microvolt_per_K": {"300 K": -172, "600 K": -165, "900 K": -190}, "gap_of_these_bands_eV": 2.84}, "ground_state": {"method": "r²SCAN+rVV10", "program": "dft", "energy_above_hull_meV_per_atom": 0, "magnetic_order": "none"}, "notes_on_the_results": {"notes": ["The bands are r²SCAN's, corrected by a fit to HSE06's own levels at 38 k-points. Near the edges the fit misses a point that is left out of it by about 2 meV, on average.", "The bands have a gap of 2.84 eV, against a gap of 1.74 eV in r²SCAN with spin–orbit coupling.", "Within 0.3 eV of their bottom, the conduction bands have minima at the zone-boundary point k = (0.5, 0.5, 0) (2 valleys) and at the zone-boundary point k = (1, 0, 0) (one valley, 0.10 eV higher). Here k is in the reciprocal axes of the conventional cell. Valleys with a barrier of under 15 meV between them count as one.", "The values without an axis are for grains of all orientations side by side. It can conduct under 5% as well along a and along b as it does at best, so the coefficient there is of little use.", "The highest power factor is sought among the dopings of 10¹⁷ to 10²¹ per cm³ that give the coefficient the carriers' own sign, and leave the Fermi level within 0.5 eV of the gap. At 900 K it is still rising at one of those limits."]}, "run_times": {"this_property": ["r²SCAN single point, 2 runs (22 atoms): 11 s (36 k-points) and 24 s (128 k-points) on 4 vCPUs (AMD EPYC).", "r²SCAN single point with band energies (22 atoms, 36 k-points, bands at 53 k-points): 8 s on 16 vCPUs (AMD EPYC).", "r²SCAN single point with band energies (22 atoms, 36 k-points, bands at 17 k-points): 15 s on 4 vCPUs (AMD EPYC).", "r²SCAN+SOC single point with band energies, 7 runs (22 atoms, 36 k-points): from 18 s (bands at 12 k-points) to 54 s (bands at 62 k-points) on 16 vCPUs (AMD EPYC), summing to 4.3 min.", "Gaussian-process model of a hybrid's correction to the bands, 3 runs: 1 s each on 4 vCPUs (AMD EPYC), summing to 3 s.", "HSE06+SOC single point with band energies, 5 runs (22 atoms, 3×3×3 k-mesh, bands at 6 k-points, light settings): 86 s to 1.7 min each on 32 vCPUs (AMD EPYC), summing to 7.9 min.", "BoltzTraP2, band interpolation and Boltzmann transport (22 atoms, 11 bands, 251 irreducible k-points): 4 s on 4 vCPUs (AMD EPYC).", "BoltzTraP2, band interpolation and search for valleys (22 atoms, 11 bands, 251 irreducible k-points): 2 s on 4 vCPUs (AMD EPYC).", "Together these used 5.4 vCPU-hours."]}}